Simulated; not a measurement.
{"formula": "ScNbGaC", "space_group": "P-6m2", "property": "electric field gradients and quadrupole couplings", "method": {"name": "r²SCAN", "program": "dft", "known_error": "In our tests on 74 crystals, 83 quadrupole couplings of various elements lay typically 10% from the measured ones, and within 25% four times in five, though small ones can be far off."}, "notes": ["The gradients are for atoms at rest. Vzz is the tensor's principal value of largest size. A coupling is the size of eQVzz/h, for the isotope's tabulated quadrupole moment Q (Stone, IAEA, INDC(NDS)-0833, 2021). A site's number counts its element's sites in the structure's order."], "caution": "Some of these results are doubtful; see the notes after them.", "structure": {"cell": {"a": 3.187, "c": 14.039}, "sites": [["Sc", "2g", 0, 0, 0.3316], ["Nb", "2h", "1/3", "2/3", 0.1549], ["Ga", "1a", 0, 0, 0], ["Ga", "1d", "1/3", "2/3", 0.5], ["C", "2i", "2/3", "1/3", 0.2382]], "relaxed_in": "r²SCAN", "starting_structure": "a calculated one, made by putting other elements into a structure from the Materials Project or the Crystallography Open Database and relaxing it with the learned potential PET-OMat"}, "values": {"sites": {"Sc": {"Vzz_1e21_V_per_m2": 1.11, "asymmetry": 0.0, "isotope": "45Sc", "quadrupole_coupling_size_MHz": 5.91, "highest_NQR_line_MHz": 1.27}, "Nb": {"Vzz_1e21_V_per_m2": 2.91, "asymmetry": 0.0, "isotope": "93Nb", "quadrupole_coupling_size_MHz": 22.5, "highest_NQR_line_MHz": 3.75}, "Ga1": {"Vzz_1e21_V_per_m2": -14.5, "asymmetry": 0.0, "Vzz_axis": "along c", "isotope": "69Ga", "quadrupole_coupling_size_MHz": 59.7, "highest_NQR_line_MHz": 29.9}, "Ga2": {"Vzz_1e21_V_per_m2": -19.9, "asymmetry": 0.0, "Vzz_axis": "along c", "isotope": "69Ga", "quadrupole_coupling_size_MHz": 82.2, "highest_NQR_line_MHz": 41.1}, "C": {"Vzz_1e21_V_per_m2": -0.01}}}, "ground_state": {"method": "r²SCAN", "program": "dft", "energy_above_hull_meV_per_atom": 41, "magnetic_order": "none"}, "notes_on_the_results": {"notes": ["By Löwdin's projections, Ga1's p orbital along the axis of Vzz holds 0.99 electrons, and the two across it 0.63 each on average; Ga2's p orbital along the axis of Vzz holds 1.16 electrons, and the two across it 0.60 each on average. These counts move charge from anions to cations, so they compare only between sites with like neighbours, and to about 0.03 electron. In our tests such counts followed large changes of a gradient, but not always those of about 10%.", "At Sc, Nb and C, a coarser mesh of k-points may change the gradient by up to a quarter, or by 0.04 × 10²¹ V/m² where it is small.", "At C the asymmetry comes out as 0.00. Only Vzz is given as a value, and it shows only that the gradient is near zero, since in a metal so small a one may be mostly the k-mesh's noise."]}, "run_times": {"this_property": ["r²SCAN single point with electric field gradients (8 atoms, 4,056 k-points): 20 s on 16 vCPUs (AMD EPYC).", "r²SCAN single point with electric field gradients (8 atoms, 2,000 k-points): 40 s on 4 vCPUs (AMD EPYC).", "r²SCAN single point (8 atoms, 1,024 k-points): 30 s on 4 vCPUs (AMD EPYC).", "Together these used 10 vCPU-minutes."]}}